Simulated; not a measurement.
{"formula": "PdIrTeO6", "space_group": "P-31c", "property": "Bader charges", "method": {"name": "r²SCAN, with Bader's analysis of the density", "program": "our DFT code", "known_error": "In our tests on over 100 crystals, our DFT code's and VASP's mean charges of an element differed by 0.01 e in the median, and by about 0.3 e at most, in perchlorates, where our DFT code's match a calculation with all the electrons."}, "notes": ["A Bader charge is not an oxidation state: in a salt it's usually smaller, and in an alloy it also counts how the atoms share the space.", "Our own script averages the atoms' charges, and gives any maximum of the density on a bond between two like atoms of a non-metal or metalloid to those atoms.", "Electrons between the atoms, as in an electride, count as an atom's unless the density has a maximum there.", "The values leave out spin–orbit coupling.", "The remaining notes are on the crystal's structure and ground state.", "Without a U, r²SCAN can turn an insulating oxide or halide with moments into a metal.", "r²SCAN can give a metal moments that are too large, or that the real one lacks, and can choose the wrong order."], "values": {"mean_charges_e": {"Pd": 1.23, "Ir": 1.8, "Te": 3.24, "O": -1.04}, "mean_basin_volumes_Å3": {"Pd": 14.4, "Ir": 12.2, "Te": 9.2, "O": 11.6}}, "structure": {"cell": {"a": 5.199, "c": 9.028}, "sites": [["Pd", "2b", 0, 0, 0], ["Ir", "2c", "1/3", "2/3", 0.25], ["Te", "2d", "2/3", "1/3", 0.25], ["O", "12i", -0.0039, 0.3583, 0.1322]], "relaxed_in": "r²SCAN", "starting_structure": "a calculated one from the Alexandria database"}, "ground_state": {"method": "r²SCAN", "program": "our DFT code", "energy_above_hull_meV_per_atom": 86, "magnetic_order": "ferrimagnetic"}, "notes_on_the_results": {"notes": ["The remaining notes are on the crystal's structure and ground state.", "Spin–orbit coupling takes the ground state's density of states at the Fermi level from 0.34 to 0.26 per eV per atom."]}, "run_times": {"this_property": ["Our DFT code, r²SCAN single point with Bader charges (18 atoms, 432 k-points, spin-polarised): 70 s on 16 vCPUs (AMD EPYC)."]}}